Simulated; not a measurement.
{"step": "Ti(N(CH3)2)(Cp)* → Ti(N(CH3)2)* + (Cp)*", "abbreviations": {"Cp": "cyclopentadienyl, C5H5"}, "face": "γ-TiAl(110)", "about": "Part of a network of reactions for the thermal atomic layer deposition of TiAl on itself. The slab was cut from the crystal at rev-vdW-DF2's lattice (a = 2.808, c = 4.064 Å), and is 8.4 Å thick, with its lowest 57% of atoms held and Al outermost. Its indices are those of the usual four-atom cell, whose a is √2 times that one. In rev-vdW-DF2 it had the lowest surface energy, by only 1 to 3%, of 8 endings of 5 low-index faces that aren't polar, each in its smallest cell, at chemical potentials midway between those of the film's equilibria with its two neighbouring solids. In rev-vdW-DF2's tests of this slab with Cl, CO and an adatom, a finer k-mesh than the energies' moved an energy of adsorption by up to 0.02 eV (1.3%), a wider cell (where the site was the same) by 0.02 eV (1.4%), and more held layers by 0.09 eV (6.0%), where the percentages are of those energies' mean size. The film is taken to be this form of the crystal, though it may grow in another, or be amorphous. The clean slab has no moment in rev-vdW-DF2, but r²SCAN+rVV10 has a magnetic state that is 5 meV an atom lower, which isn't used.", "method": "Plane-wave PAW DFT in our DFT code. rev-vdW-DF2 made the structures and vibrations, from starts that learned potentials proposed, and r²SCAN+rVV10, optB88-vdW and RPBE are single points on those structures. optB88-vdW is close kin to rev-vdW-DF2, so their agreement shows little, and RPBE has no dispersion, so it binds large fragments too weakly. A star marks what is adsorbed. Each fragment is alone in its cell on a clean face, where a film that grows is crowded and rough. Energies are electronic, with no zero-point energy unless they say so. The slab is Al48Ti36, with its lowest 48 atoms held, in a cell of 1.37 nm² by 27.5 Å, with a dipole correction. Its k-mesh is 2×2 shifted for structures and 3×3 for energies, which are extrapolated from a Gaussian smearing of 0.2 eV. Each energy had a search for lower electronic states. rev-vdW-DF2's also tested for a magnet, and the other methods have spin only where it found one. Wavenumbers are with the slab held still, so by the reduced mass the stretch of a bond to one of its atoms is too low, by up to about half where that atom is much the lighter. Reactants and products are each at their lowest found, and apart, from runs that aren't among those timed here. Atoms count as bonded within 1.22 times the sum of their covalent radii plus 0.1 Å, and hollows of different stacking aren't told apart.", "search": "The learned potential PET-MAD began 64 scans, and refined the lowest, which it also tried at 24 other places. Another learned potential climbed from 32 copies of the lowest tops. DFT tried 4 of the lowest paths, and a lower one may exist. Moves between sites and conformers are taken to be faster than the step. One calculator jumped between all these structures, which is the likely cause of any warning on its trajectory's energy.", "known_errors": ["Against 15 barriers of small molecules on Ru, Rh, Ir and NiAl, derived from measurements (three are those of functionals that match molecular beams, one of them RPBE), the mean absolute error was 0.41 eV (46% of the mean size) in rev-vdW-DF2, 0.50 (55%) in r²SCAN+rVV10, 0.35 (39%) in optB88-vdW and 0.16 (18%) in RPBE. On average rev-vdW-DF2 put the 7 from the gas 0.56 eV (77%) too low, the 5 splittings on the surface 0.29 eV (31%) too low and the 3 recombinations 0.28 eV (22%) too high. In rev-vdW-DF2, 29 differences between them of over 0.2 eV (0.87 on average) were 58% off, and 86% had the right sign. So rev-vdW-DF2 missed our pass mark (0.2 eV and 25%, with differences under 50% off and 85% right in sign). RPBE met it. Trends between faces are barely tested. No measured case had a halogen, a precursor or a large ligand, or was on Mo or a silicide.", "In all 26 whole reactions that were checked against tabulated enthalpies (of metal halides, carbonyls and RuO₄), all four methods put the way from the gaseous precursor to the film too far uphill, by a mean 1.6 to 1.9 eV a molecule (47% to 57% of the mean size). Their spread doesn't show this error, and how it's shared among the steps is unknown.", "A random 162 steps were searched again on PET-MAD alone, about three times as hard and from another seed. In rev-vdW-DF2 its top was over 0.1 eV lower (about 14% of a typical barrier) in 24, and that much higher in 11. Only 10 of the lower ones were converged saddles that lead to the products, and those were at most 0.5 eV lower.", "As a test of the program alone, VASP made r²SCAN+rVV10 single points on the same structures for 1099 steps of smaller fragments without spin. Its barriers differed from our DFT code's by a mean 0.004 eV (0.6% of their mean size), and by at most 0.03."], "outcome": "The top is a saddle that was converged on DFT's forces, with a negative curvature along its mode. DFT relaxations from its two sides gave the structures before and after it. Those could stop at 0.05 eV/Å, so either may be a shelf and no true minimum.", "top_above_the_reactants_eV": {"rev-vdW-DF2": 2.07, "r²SCAN+rVV10": 2.35, "optB88-vdW": 2.02, "RPBE": 1.95, "range": "0.40 eV, 19% of their mean size (0.33 eV without RPBE)"}, "reaction_energy_eV": {"rev-vdW-DF2": 1.64, "r²SCAN+rVV10": 1.83, "optB88-vdW": 1.64, "RPBE": 1.5, "range": "0.33 eV, 20% of their mean size (0.19 eV without RPBE)", "signs": "agree"}, "rates": {"about": "By transition-state theory, at kT/h over the highest in free energy of the top and the two sides, with no tunnelling, diffusion or count of equivalent paths. Where two fragments meet, a constant is per site, and is to be multiplied by both coverages. The adsorbate's atoms vibrate harmonically on a rigid slab, with imaginary modes and those under 50 cm⁻¹ raised to that, which understates the entropy of what is loosely bound.", "°C": [200, 300, 400], "forward": {"rev-vdW-DF2_zero_point_change_to_the_top_eV": -0.09, "rev-vdW-DF2_prefactor_over_the_top_at_300_°C_per_s": "3.3e+13", "log10_rate_constant_per_s": {"rev-vdW-DF2": [-7.7, -3.9, -1.3], "r²SCAN+rVV10": [-10.7, -6.4, -3.3], "optB88-vdW": [-7.1, -3.5, -0.9], "RPBE": [-6.5, -2.9, -0.4], "range": [4.2, 3.5, 2.9], "range_without_RPBE": [3.6, 2.9, 2.4]}}, "backward": {"rev-vdW-DF2_zero_point_change_to_the_top_eV": -0.01, "rev-vdW-DF2_prefactor_over_the_top_at_300_°C_per_s": "2.3e+12", "log10_rate_constant_per_s": {"rev-vdW-DF2": [8.0, 8.7, 9.3], "r²SCAN+rVV10": [7.0, 8.0, 8.6], "optB88-vdW": [8.5, 9.2, 9.7], "RPBE": [7.7, 8.5, 9.1], "range": [1.5, 1.2, 1.1], "range_without_RPBE": [1.5, 1.2, 1.1]}}}, "in_rev-vdW-DF2": {"apart": {"Ti(N(CH3)2)(Cp)*": "Ti to 4 Al and 1 Ti; N to 1 Al", "Ti(N(CH3)2)*": "Ti to 4 Al and 1 Ti; N to 1 Al", "(Cp)*": "C to 1 Al (×2)"}, "along_the_path": {"before": {"eV_against_the_top_on_the_structures_mesh": -2.09, "parting_Ti1–C13_Å": 2.37, "bonded": "Ti to 4 Al and 1 Ti; N to 1 Al"}, "top": {"eV_against_the_top_on_the_structures_mesh": 0.0, "parting_Ti1–C13_Å": 3.27, "bonded": "Ti to 4 Al and 1 Ti; N to 1 Al; C to 1 Al"}, "after": {"eV_against_the_top_on_the_structures_mesh": -0.33, "parting_Ti1–C13_Å": 4.71, "bonded": "Ti to 4 Al and 1 Ti; N to 1 Al; C to 1 Al (×2)"}}, "at_the_top": {"bonds_to_the_slab_Å": {"Ti1–Ti(s)": [2.48], "Ti1–Al(s)": [2.72, 2.76, 2.84, 2.87], "N6–Al(s)": [2.02], "C13–Al(s)": [2.37]}, "own_bonds_Å": {"Ti1–N6": 2.13, "C2–N6": 1.48, "N6–C7": 1.48, "C11–C13": 1.44, "C13–C15": 1.45, "C15–C17": 1.39, "C11–C19": 1.4, "C17–C19": 1.44}, "bader_charge_e": -0.74, "bader_charges_e": {"Ti1": 0.76, "C2": 0.3, "N6": -1.35, "C7": 0.28, "C11": -0.07, "C13": -0.38, "C15": -0.1, "C17": -0.06, "C19": -0.19}, "work_function_eV": {"clean": 4.29, "with_it": 3.87}, "d_band_centre_of_the_bonded_atoms_when_clean_eV": 1.13, "moment_of_the_cell_μB": 0.45, "largest_move_of_a_slab_atom_Å": 0.33, "wavenumbers_cm-1": "42i 51 66 82 108 112 130 143 154 177 186 196 208 237 264 287 361 475 575 583 674 694 721 804 810 830 848 883 970 994 1019 1038 1051 1067 1092 1103 1117 1200 1235 1309 1348 1379 1394 1404 1419 1434 1438 1447 1451 2862 2877 2910 2925 2977 2986 3058 3076 3085 3114 3128", "structure_Å": "Ti1 0.00 0.00 1.15; C2 -2.50 -0.55 2.98; H3 -3.32 -1.26 3.20; H4 -2.94 0.33 2.49; H5 -2.05 -0.24 3.94; N6 -1.49 -1.18 2.10; C7 -0.98 -2.39 2.76; H8 -0.54 -2.14 3.75; H9 -0.22 -2.89 2.14; H10 -1.79 -3.13 2.94; C11 3.82 -2.12 2.54; H12 3.83 -3.21 2.43; C13 2.64 -1.31 2.57; H14 1.68 -1.71 2.90; C15 3.09 0.05 2.84; H16 2.45 0.91 3.02; C17 4.48 0.05 2.86; H18 5.11 0.92 3.02; C19 4.94 -1.29 2.67; H20 5.97 -1.64 2.82; Ti(s) 0.13 -0.05 -1.32; Al(s) -2.10 -1.43 0.18; Al(s) 2.28 -1.42 0.23; Al(s) -2.08 1.37 -0.04; Al(s) 2.22 1.41 -0.01"}}, "doubts": ["Some of these results are doubtful; see the notes after them."], "notes_on_the_results": {"doubts": ["Ti(N(CH3)2)(Cp)* has a moment, but r²SCAN+rVV10 would make the whole slab a magnet. So that method ran without spin, and its energy includes rev-vdW-DF2's change with spin, of -0.02 eV.", "Ti(N(CH3)2)(Cp)* has a moment in RPBE that differs from rev-vdW-DF2's by over 2 μB, so that energy may include the slab's own magnetism.", "Ti(N(CH3)2)* has a moment, but r²SCAN+rVV10 would make the whole slab a magnet. So that method ran without spin, and its energy includes rev-vdW-DF2's change with spin, of -0.01 eV.", "The top has a moment, but r²SCAN+rVV10 would make the whole slab a magnet. So that method ran without spin, and its energy includes rev-vdW-DF2's change with spin, of -0.03 eV.", "The top has a moment in RPBE that differs from rev-vdW-DF2's by over 2 μB, so that energy may include the slab's own magnetism."]}, "run_times": ["a search for a fragment's poses with the learned potential PET-MAD (104 atoms): 843 s on 16 vCPUs (AMD EPYC).", "a search for a step's saddles with the learned potential PET-MAD (104 atoms): 2,346 s on 16 vCPUs (AMD EPYC).", "rev-vdW-DF2 search for a saddle and its ends in our DFT code, with the learned potential PET-MAD choosing the steps, 3 runs (104 atoms): 1,296 to 7,019 s each on 16 vCPUs (AMD EPYC, Intel Xeon).", "rev-vdW-DF2 relaxation of a slab in our DFT code (84 atoms): 24 s on 16 vCPUs (AMD EPYC).", "rev-vdW-DF2 single point on a slab in our DFT code, with a search for lower electronic states, 3 runs (84 to 104 atoms): 22 to 315 s each on 16 vCPUs (AMD EPYC, Intel Xeon).", "r²SCAN+rVV10 single point on a slab in our DFT code, with a search for lower electronic states, 2 runs (84 to 104 atoms): 122 to 365 s each on 16 vCPUs (AMD EPYC, Intel Xeon).", "optB88-vdW single point on a slab in our DFT code, with a search for lower electronic states (84 atoms): 37 s on 16 vCPUs (AMD EPYC).", "RPBE single point on a slab in our DFT code, with a search for lower electronic states (84 atoms): 27 s on 16 vCPUs (AMD EPYC).", "searches for saddles and their ends with a learned potential, and not DFT (104 atoms): 34 s on one shared H100.", "rev-vdW-DF2 relaxation of a held top in our DFT code, with the learned potential PET-MAD choosing the steps (104 atoms): 127 s on 16 vCPUs (AMD EPYC).", "rev-vdW-DF2 single point on a slab in our DFT code, with a search for lower electronic states (104 atoms): 139 s on 32 vCPUs (AMD EPYC).", "optB88-vdW single point on a slab in our DFT code, with a search for lower electronic states (104 atoms): 154 s on 32 vCPUs (AMD EPYC).", "RPBE single point on a slab in our DFT code, with a search for lower electronic states (104 atoms): 518 s on 32 vCPUs (Intel Xeon).", "rev-vdW-DF2 force constants of an adsorbate by finite differences in our DFT code, 4 runs (104 atoms): 818 to 2,280 s each on 16 vCPUs (AMD EPYC, Intel Xeon)."]}